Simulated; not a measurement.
{"formula": "Na3LiBr4", "space_group": "Cmmm", "property": "orbital make-up of the electronic states", "method": {"name": "r²SCAN+rVV10, with Löwdin's projections of the states", "program": "our DFT code", "known_error": "In our tests on 61 crystals, our DFT code and VASP agreed within 0.05 eV on a centre and 1 point on a share nine times in ten, but another choice of orbitals often changes a share by 10 to 60% of itself, and typically moves a centre by 0.1 eV, or by 0.3 for an early metal's d and 0.7 for a metal's p."}, "notes": ["Our DFT code projects the states on free atoms' orbitals, made orthogonal by Löwdin's method, and our own script averages over energy, so counts and shares are approximate.", "A shell's centre is the mean energy of the middle 80% of its filled states, over all its element's atoms, and its marks are the means around their 10% and 90% points. Its count includes its share of the bonds, so a formally empty shell has one too.", "Energies are from the valence-band top, and states are counted down to −17 eV. A shell may have gaps between its marks, so its centre is a mean and needn't be a level. Weight in a distant band can pull a mark far out, and the centre too.", "The shares of the highest filled and the lowest empty state are means over any states that are degenerate with them. Those within 0.3 eV can differ, since a flatter band nearby can outweigh that state.", "These states are calculated without spin–orbit coupling, which would split Br 4p.", "The remaining notes are on the crystal's structure and ground state.", "The gap of a halide in r²SCAN+rVV10 is typically 25 to 35% too narrow, by our tests."], "caution": "Some of these results are doubtful; see the notes after them.", "structure": {"cell": {"a": 8.208, "b": 11.585, "c": 4.092}, "sites": [["Na", "2a", 0, 0, 0], ["Na", "4f", 0.25, 0.25, 0.5], ["Li", "2b", 0.5, 0, 0], ["Br", "4h", 0.2621, 0, 0.5], ["Br", "4i", 0, 0.2567, 0]], "relaxed_in": "r²SCAN+rVV10", "starting_structure": "a calculated one from the Alexandria database"}, "values": {"filled_shells": {"Br 4p": {"electrons_per_atom": 5.7, "centre_eV": -0.99, "lower_mark_eV": -2.0, "upper_mark_eV": -0.3}}, "shares_within_0.3_eV_of_the_valence_band_top_percent": {"Br 4p": 99, "the rest": 1}, "shares_within_0.3_eV_of_the_conduction_band_bottom_percent": {"Br 4p": 3, "the rest": 97}, "shares_of_the_highest_filled_state_percent": {"Br 4p": 100}, "shares_of_the_lowest_empty_state_percent": {"the rest": 100}}, "ground_state": {"method": "r²SCAN+rVV10", "program": "our DFT code", "energy_above_hull_meV_per_atom": 11, "magnetic_order": "none"}, "notes_on_the_results": {"notes": ["The rest of the states lies in shells that aren't named, such as most elements' outer s, or in no orbital, as between the atoms. At the conduction-band bottom it is so large that the named shells are a poor description. Most metals' empty p shells aren't projected on, so their neighbours' counts and shares take in part of that weight."]}, "run_times": {"this_property": ["Our DFT code, r²SCAN+rVV10 single point with density of states (8 atoms, 96 k-points, 1,134-point k-mesh for the density of states): 17 s on 16 vCPUs (Intel Xeon)."]}}